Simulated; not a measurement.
{"formula": "C4H7CdN3O6S", "space_group": "P-1", "property": "spin–orbit splittings at the band edges", "method": {"name": "r²SCAN with spin–orbit coupling", "program": "dft", "known_error": "In our tests on 11 semiconductors with no atom heavier than tellurium, r²SCAN's split-off energies were typically 5% under the measured ones (in Carrier and Wei, arXiv:cond-mat/0403409), while its gaps are usually too narrow, and its spin splittings have had only one test against measurement (Sakano et al., arXiv:1205.3005)."}, "notes": ["The bands, and so the gap, were made self-consistent with spin–orbit coupling, with no atom moved.", "The crystal has an inversion, which with time reversal keeps every level twofold, so no band's spins are split.", "Coordinates of k are in the reciprocal axes of the conventional cell.", "The remaining notes are on the crystal's structure and ground state.", "The gap in r²SCAN+rVV10 is typically 20 to 30% too narrow, by our tests."], "structure": {"cell": {"a": 6.135, "b": 8.382, "c": 9.814, "alpha": 66.99, "beta": 83.76, "gamma": 77.98}, "sites": [["Cd", "2i", 0.054, 0.2307, 0.3614], ["C", "2i", 0.0616, 0.5604, 0.4322], ["C", "2i", 0.2516, 0.1056, 0.813], ["C", "2i", 0.3993, 0.0261, 0.1697], ["C", "2i", 0.4347, 0.9252, 0.5473], ["O", "2i", 0.0999, 0.6986, 0.4399], ["O", "2i", 0.1141, 0.5145, 0.3248], ["O", "2i", 0.2253, 0.9607, 0.5387], ["O", "2i", 0.255, 0.575, 0.7784], ["O", "2i", 0.3164, 0.6283, 0.0429], ["O", "2i", 0.4527, 0.2183, 0.3748], ["N", "2i", 0.3626, 0.2295, 0.7313], ["N", "2i", 0.3891, 0.9486, 0.8751], ["N", "2i", 0.4205, 0.8548, 0.2562], ["H", "2i", 0.0731, 0.1241, 0.8289], ["H", "2i", 0.2346, 0.5888, 0.1372], ["H", "2i", 0.2835, 0.4612, 0.7686], ["H", "2i", 0.2891, 0.5643, 0.9842], ["H", "2i", 0.2939, 0.7908, 0.3198], ["H", "2i", 0.3462, 0.8255, 0.9436], ["H", "2i", 0.383, 0.6322, 0.7287], ["S", "2i", 0.1587, 0.176, 0.1206]], "relaxed_in": "r²SCAN+rVV10", "starting_structure": "a measured one from the Crystallography Open Database"}, "values": {"r²SCAN_gap_without_the_coupling_eV": 3.26, "r²SCAN_gap_with_the_coupling_eV": 3.25, "valence_top_at": "zone-boundary point k = (0.5, 0.5, 0.5)", "conduction_bottom_at": "Γ", "valence_spin_splitting_meV": 0, "valence_spin_splitting_coefficient_α_eV_Å": 0, "conduction_spin_splitting_meV": 0, "conduction_spin_splitting_coefficient_α_eV_Å": 0}, "ground_state": {"method": "r²SCAN+rVV10", "program": "dft", "energy_above_hull_meV_per_atom": 136, "magnetic_order": "none"}, "notes_on_the_results": {"notes": ["Without the coupling, neither edge is a threefold level that lies clear of the other bands, so no split-off energy is given.", "The remaining notes are on the crystal's structure and ground state.", "Its volume ends 5% smaller than in the measured structure from which it began. The calculation leaves out thermal and zero-point expansion."]}, "run_times": {"this_property": ["r²SCAN single point, 2 runs (44 atoms): 7 s (24 k-points) and 13 s (96 k-points) on 16 vCPUs (AMD EPYC).", "r²SCAN single point with band energies, 2 runs (44 atoms, 24 k-points): 14 s (bands at 90 k-points) and 14 s (bands at 52 k-points) on 16 vCPUs (AMD EPYC).", "r²SCAN+SOC single point with band energies (44 atoms, 24 k-points, with a search for the band edges over many further k-points): 29 s on 16 vCPUs (AMD EPYC).", "Together these used 21 vCPU-minutes."]}}